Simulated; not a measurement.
{"formula": "Zr12IrIn3", "space_group": "P4/mmm", "property": "Bader charges", "method": {"name": "r²SCAN, with Bader's analysis of the density", "program": "our DFT code", "known_error": "In our tests on over 100 crystals, our DFT code's and VASP's mean charges of an element differed by 0.01 e in the median, and by about 0.3 e at most, in perchlorates, where our DFT code's match a calculation with all the electrons."}, "notes": ["Sites are numbered by element in the order of the structure's list, and are given only where an element's atoms differ by 0.05 e or more.", "A Bader charge is not an oxidation state: in a salt it's usually smaller, and in an alloy it also counts how the atoms share the space.", "Our own script averages the atoms' charges, and gives any maximum of the density on a bond between two like atoms of a non-metal or metalloid to those atoms.", "Electrons between the atoms, as in an electride, count as an atom's unless the density has a maximum there.", "The values leave out spin–orbit coupling."], "values": {"mean_charges_e": {"Zr": 0.59, "Ir": -2.71, "In": -1.48}, "charges_of_unlike_sites_e": {"Zr1": 0.55, "Zr2": 0.43, "Zr3": 0.5, "Zr4": 0.78, "Zr5": 0.51}, "mean_basin_volumes_Å3": {"Zr": 19.3, "Ir": 28.9, "In": 29.0}}, "structure": {"cell": {"a": 4.515, "c": 17.067}, "sites": [["Zr", "1a", 0, 0, 0], ["Zr", "1b", 0, 0, 0.5], ["Zr", "2g", 0, 0, 0.2395], ["Zr", "4i", 0, 0.5, 0.109], ["Zr", "4i", 0, 0.5, 0.3716], ["Ir", "1c", 0.5, 0.5, 0], ["In", "1d", 0.5, 0.5, 0.5], ["In", "2h", 0.5, 0.5, 0.2414]], "relaxed_in": "r²SCAN", "starting_structure": "a calculated one from the Alexandria database"}, "ground_state": {"method": "r²SCAN", "program": "our DFT code", "energy_above_hull_meV_per_atom": 75, "magnetic_order": "none"}, "run_times": {"this_property": ["Our DFT code, r²SCAN single point with Bader charges (16 atoms, 256 k-points): 66 s on 4 vCPUs (Intel Xeon)."]}}